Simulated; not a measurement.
{"material": "amorphous Ta₇₂Si₁₇Ba₁₁ oxide", "family": "optical oxide films and glasses", "design": {"base": "Ta", "second": "Ba", "second_percent": 11, "third": "Si", "third_percent": 17, "fourth": null, "fourth_percent": 0}, "nominal_atomic_percent": {"Ba": 3.38, "O": 69.23, "Si": 5.23, "Ta": 22.15}, "method": "One cell of this glass, which learned potentials quenched from the melt and DFT then relaxed. One cell's values scatter about the glass's. Springs kept the hot anions from pairing. So fast a quench leaves more disorder than a real glass has, and the composition may really crystallise or unmix. VASP then calculated the cells in r²SCAN+rVV10 at one k-point, without spin. A cell counts as relaxed if no force is over 0.15 eV/Å. A learned potential proposes how the ions follow a strain or a field, and directions in which it slides are pinned. That can leave one cell's modulus a fifth too high. The moduli are Voigt's averages, an upper bound. Neighbours are counted within 1.32 times the cation's usual distance to its three nearest anions, and their means are over the cations. The mean bond length averages each kind of bond's median. The formation energy is from the elements' crystals and molecules, whose runs had their own cutoff and k-meshes, with no correction. The electrons' responses are plain r²SCAN's. The spectrum is of independent electrons on a finer mesh, with the empty bands raised by HSE06's shift. Tauc's line is fitted where α is 30,000 to 200,000 per cm, and no gap is given where it ends well below the cells' lowest transitions. The index is at 633 nm, from ε∞ in a finite field, with that spectrum's dispersion.", "check_against_measurements": {"summary": "Against measurements on dense films and bulk glasses of oxides and oxynitrides, this method's mean error, and its root-mean-square error in a change, were: density 1% low and 5% (45 cases); Young's modulus 18% low and 21% (29 cases); index 1% high and 3% (34 cases); dielectric constant κ 3% low and 37% (76 cases); Tauc gap 13% low and 23% (31 cases, and 1 with no value). Over amorphous materials of all sorts, they were 1% high and 2% for 50 bond lengths, and 1% high and 13% for 53 coordination numbers. No formation energy or thermal conductivity was compared.", "properties": {"density": {"bar": "met", "least_change_taken_as_resolved": "12%"}, "Young's modulus": {"bar": "missed, with an error in a change of 21% (23% among films), against a bar of 11% and 64% for predicting no change", "least_change_taken_as_resolved": "26%"}, "refractive index": {"bar": "missed, with an error in a change of 4.1% among films, against a bar of 3.5% and 19% for predicting no change", "least_change_taken_as_resolved": "7%"}, "dielectric constant κ": {"bar": "missed, with an error in a change of 37% (45% among films), against a bar of 15% and 90% for predicting no change", "least_change_taken_as_resolved": "57%"}, "Tauc gap": {"bar": "missed, with an error in a change of 23%, against a bar of 9% and 39% for predicting no change", "least_change_taken_as_resolved": "26%"}, "mean bond length": {"bar": "missed, with an error in a change of 2.7% among films, against a bar of 2% and 22% for predicting no change", "least_change_taken_as_resolved": "4%"}, "mean coordination number": {"bar": "missed, with an error in a change of 13% (15% among films), against a bar of 10% and 69% for predicting no change", "least_change_taken_as_resolved": "17%"}}}, "atoms_in_the_cell": {"Ba": 3, "O": 68, "Si": 5, "Ta": 22}, "density_g_per_cm3": 6.29, "youngs_modulus_gpa": 70.826, "mean_coordination": 5.667, "mean_bond_length_angstrom": 2.046, "formation_energy_ev_per_atom": -3.034, "static_dielectric_constant": 12.761, "refractive_index": 1.907, "tauc_gap_ev": 4.747, "bulk_modulus_gpa": 49.423, "shear_modulus_gpa": 28.08, "electronic_dielectric_constant": 3.511, "hse06_gap_between_levels_at_gamma_ev": 4.715, "failures": [], "structure_from_the_learned_potential": {"cubic_cell_side_angstrom": 11.494, "positions_angstrom": {"Ba": [[9.782, 3.042, 9.437], [10.544, 5.106, 1.746], [6.774, 9.944, 0.479]], "O": [[5.911, 11.177, 7.175], [10.722, 9.896, 10.485], [1.652, 1.875, 5.216], [4.917, 10.093, 2.725], [2.046, 10.169, 10.261], [8.416, 11.187, 7.362], [6.244, 5.299, 5.664], [2.016, 4.892, 5.478], [4.106, 6.436, 6.96], [2.362, 4.762, 8.068], [1.515, 10.841, 6.111], [8.3, 3.879, 6.491], [10.533, 0.553, 8.756], [5.482, 0.957, 2.379], [0.816, 7.826, 10.75], [11.31, 3.402, 6.049], [5.112, 10.226, 9.443], [4.582, 1.167, 5.041], [7.459, 1.027, 0.233], [9.916, 3.234, 3.905], [0.895, 3.413, 2.844], [0.561, 2.699, 11.312], [11.3, 8.008, 5.462], [7.555, 7.753, 5.867], [4.324, 11.102, 0.275], [8.912, 9.554, 4.752], [5.248, 1.15, 9.657], [0.061, 1.128, 2.58], [4.005, 3.72, 9.835], [2.741, 3.494, 0.694], [2.176, 8.335, 4.931], [9.079, 8.29, 8.145], [3.874, 5.508, 2.506], [2.689, 10.87, 3.557], [6.949, 3.643, 10.505], [2.845, 6.913, 9.329], [3.349, 11.462, 7.988], [1.448, 6.933, 6.957], [11.117, 5.627, 4.415], [9.629, 6.269, 6.41], [9.134, 3.404, 0.578], [2.748, 6.65, 0.493], [2.636, 1.558, 10.156], [1.226, 5.175, 10.535], [3.159, 1.966, 2.566], [5.13, 3.382, 3.758], [0.371, 9.228, 8.477], [9.466, 5.757, 9.867], [5.817, 3.584, 7.579], [5.731, 8.348, 7.595], [2.826, 8.941, 7.551], [10.411, 9.915, 6.747], [5.022, 7.937, 4.693], [8.128, 10.538, 9.69], [0.904, 2.969, 8.579], [7.507, 0.721, 4.854], [5.58, 3.523, 1.064], [8.534, 5.488, 3.836], [2.066, 0.361, 1.051], [4.068, 10.275, 5.713], [7.478, 2.531, 2.776], [3.108, 2.286, 7.081], [10.437, 0.745, 5.035], [3.365, 8.144, 2.479], [1.506, 6.467, 2.965], [7.418, 1.844, 8.662], [7.073, 5.802, 8.04], [7.46, 7.672, 10.633]], "Si": [[6.919, 4.569, 6.936], [0.68, 9.301, 10.094], [2.748, 6.335, 7.8], [2.858, 6.697, 2.091], [1.912, 6.639, 10.621]], "Ta": [[5.685, 2.987, 9.364], [11.45, 2.188, 4.151], [3.707, 0.095, 2.083], [9.376, 8.12, 6.194], [9.914, 10.405, 8.722], [7.461, 2.716, 0.855], [1.588, 3.444, 6.75], [3.473, 11.434, 10.038], [1.351, 2.095, 1.432], [9.478, 4.741, 5.113], [4.137, 3.682, 2.133], [6.839, 0.106, 8.721], [8.228, 6.87, 9.224], [1.16, 6.507, 4.902], [2.059, 3.467, 10.048], [5.766, 7.079, 6.129], [6.123, 1.754, 3.899], [4.531, 9.789, 7.592], [3.061, 0.683, 6.037], [3.741, 9.264, 3.993], [8.968, 11.229, 5.538], [1.092, 9.124, 6.614]]}}, "structure_relaxed_by_dft": {"cubic_cell_side_angstrom": 11.406, "positions_angstrom": {"Ba": [[9.732, 3.012, 9.375], [10.533, 5.136, 1.708], [6.708, 9.775, 0.512]], "O": [[5.889, 11.061, 7.139], [10.644, 9.864, 10.487], [1.643, 1.861, 5.194], [4.94, 10.053, 2.757], [2.056, 10.059, 10.222], [8.37, 11.084, 7.344], [6.151, 5.189, 5.536], [2.019, 4.857, 5.431], [4.046, 6.382, 6.88], [2.33, 4.723, 8.036], [1.508, 10.758, 6.077], [8.205, 3.778, 6.384], [10.508, 0.554, 8.679], [5.464, 0.997, 2.334], [0.786, 7.764, 10.76], [11.201, 3.386, 5.965], [5.112, 10.132, 9.401], [4.556, 1.151, 4.988], [7.399, 1.067, 0.175], [9.817, 3.22, 3.826], [0.922, 3.388, 2.837], [0.531, 2.685, 11.203], [11.208, 7.948, 5.383], [7.508, 7.631, 5.799], [4.347, 11.0, 0.293], [8.867, 9.457, 4.727], [5.197, 1.153, 9.611], [0.021, 1.118, 2.522], [3.982, 3.73, 9.763], [2.703, 3.502, 0.661], [2.173, 8.27, 4.902], [8.985, 8.235, 8.097], [3.878, 5.53, 2.54], [2.668, 10.805, 3.55], [6.911, 3.703, 10.399], [2.804, 6.892, 9.261], [3.349, 11.347, 7.957], [1.385, 6.877, 6.911], [11.028, 5.586, 4.351], [9.586, 6.178, 6.428], [9.09, 3.428, 0.577], [2.8, 6.575, 0.466], [2.608, 1.561, 10.068], [1.163, 5.154, 10.46], [3.12, 1.962, 2.52], [5.05, 3.382, 3.747], [0.35, 9.138, 8.471], [9.342, 5.708, 9.756], [5.706, 3.471, 7.448], [5.728, 8.226, 7.553], [2.797, 8.85, 7.509], [10.37, 9.82, 6.708], [4.998, 7.849, 4.616], [8.08, 10.436, 9.661], [0.874, 2.929, 8.491], [7.459, 0.706, 4.808], [5.538, 3.569, 1.051], [8.452, 5.512, 3.822], [2.07, 0.331, 1.01], [4.051, 10.182, 5.698], [7.427, 2.59, 2.759], [3.109, 2.267, 7.063], [10.376, 0.734, 5.017], [3.321, 8.166, 2.409], [1.488, 6.444, 2.899], [7.359, 1.846, 8.609], [6.949, 5.7, 7.904], [7.284, 7.566, 10.501]], "Si": [[6.812, 4.455, 6.816], [0.67, 9.233, 10.091], [2.701, 6.298, 7.743], [2.861, 6.691, 2.061], [1.89, 6.594, 10.558]], "Ta": [[5.654, 2.977, 9.276], [11.353, 2.185, 4.112], [3.709, 0.108, 2.078], [9.315, 8.033, 6.159], [9.867, 10.323, 8.691], [7.408, 2.749, 0.824], [1.576, 3.4, 6.692], [3.456, 11.35, 9.996], [1.322, 2.053, 1.4], [9.402, 4.702, 5.065], [4.085, 3.702, 2.116], [6.789, 0.092, 8.71], [8.085, 6.79, 9.098], [1.165, 6.461, 4.842], [2.051, 3.467, 9.959], [5.723, 6.965, 6.057], [6.097, 1.788, 3.87], [4.525, 9.666, 7.561], [3.055, 0.664, 6.015], [3.729, 9.204, 3.983], [8.905, 11.135, 5.515], [1.056, 9.047, 6.585]]}}, "run_times": ["melt and quench on the learned potential PET-MAD-S 1.6 (with VASP's single points, to correct its pressure), 6 runs (98 to 101 atoms): 6,526 to 12,506 s each on 4 vCPUs (AMD EPYC).", "r²SCAN+rVV10 relaxation in VASP, 6 runs (98 to 101 atoms): 484 to 3,334 s each on 16 vCPUs (AMD EPYC).", "r²SCAN response to a field in VASP, 4 runs (98 to 101 atoms): 1,984 to 3,487 s each on 16 vCPUs (AMD EPYC).", "r²SCAN response to a field in VASP (again, by damped steps, as the Born charges had missed their sum rule) (98 atoms): 5,120 s on 16 vCPUs (AMD EPYC).", "r²SCAN+rVV10 force constants in VASP, 4 runs (98 to 101 atoms): 540 to 786 s each on 16 vCPUs (AMD EPYC, Intel Xeon).", "r²SCAN+rVV10 elastic constants in VASP, 6 runs (98 to 101 atoms): 887 to 2,064 s each on 16 vCPUs (AMD EPYC, Intel Xeon).", "HSE06 levels in VASP, 4 runs (98 to 101 atoms): 216 to 455 s each on 16 vCPUs (AMD EPYC, Intel Xeon).", "r²SCAN optical spectrum in VASP, 4 runs (98 to 101 atoms): 561 to 1,058 s each on 16 vCPUs (AMD EPYC, Intel Xeon)."]}